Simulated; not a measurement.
{"formula": "CaY2Mg9", "space_group": "R-3m", "property": "magnetic ground state among collinear orders", "method": {"name": "r²SCAN", "program": "dft", "known_error": "On metals with no moment on V to Ni or in an f shell in our tests, it told rightly whether a magnet has a net moment or is an antiferromagnet in 4 of 7, gave moments to 7 of 18 that have no magnetic order, and made weak magnets' moments several times too large. Its competing phases and elements may have used any of our builds. Put on one zero, their energies agreed within 0.13 meV per atom in nine of ten, but about one magnetic run in fifty ended in another state."}, "notes": ["The moments are spins alone, and a site's is that within a sphere whose radius is about 0.4 of its atom's shortest bond.", "The polarisation is averaged over about 0.1 eV."], "caution": "Some of these results are doubtful; see the notes after them.", "values": {"magnetic_order": "ferromagnetic", "kind_of_order_is_decided_in_this_method": false, "net_moment_μB_per_formula_unit": 0.9, "magnetisation_T": 0.033, "site_moments_μB": {"Y": 0.2}, "spin_polarisation_at_fermi_level_percent": 15, "list_of_orders": [{"order": "parallel spins", "energy_meV_per_magnetic_atom": 0}, {"order": "spins opposed in all of the Y–Y pairs at 8.61 Å", "energy_meV_per_magnetic_atom": 0.6}, {"order": "no moments", "energy_meV_per_magnetic_atom": 0.8}]}, "structure": {"cell": {"a": 6.086, "c": 29.463}, "sites": [["Ca", "3a", 0, 0, 0], ["Y", "6c", 0, 0, 0.1461], ["Mg", "3b", 0, 0, 0.5], ["Mg", "6c", 0, 0, 0.3344], ["Mg", "18h", 0.1642, 0.8358, 0.2483]], "relaxed_in": "r²SCAN", "starting_structure": "a calculated one from the Alexandria database"}, "ground_state": {"method": "r²SCAN", "program": "dft", "energy_above_hull_meV_per_atom": 30}, "notes_on_the_results": {"notes": ["By their coarse meshes of k-points, the list's energies can be several meV off.", "The magnetic order is undecided, since the lowest states are too close to rank with confidence. One of them has opposed spins and no net moment, and the values are for another. DFT often gives a metal weak moments that the real one lacks, so this one's may not be real.", "No state is clearly lower than this one, of those found from nine collinear starts. The list's distances and energies, per Y, are from rougher runs with fewer k-points, on the structure relaxed from parallel spins. With the full k-points, and relaxed only where that promised a gain, the best other state lies 0.6 meV per Y higher. One rougher run, whose opposed spins are slight within the atomic spheres, ended 1.1 meV per Y above parallel spins, and isn't counted among the other states."]}}